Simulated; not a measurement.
{"formula": "TbYO2Te", "space_group": "P2_1/m", "property": "orbital make-up of the electronic states", "method": {"name": "r²SCAN, with Löwdin's projections of the states", "program": "our DFT code", "known_error": "In our tests on 61 crystals, our DFT code and VASP agreed within 0.05 eV on a centre and 1 point on a share nine times in ten, but another choice of orbitals often changes a share by 10 to 60% of itself, and typically moves a centre by 0.1 eV, or by 0.3 for an early metal's d and 0.7 for a metal's p."}, "notes": ["Our DFT code projects the states on free atoms' orbitals, made orthogonal by Löwdin's method, and our own script averages over energy, so counts and shares are approximate.", "A shell's centre is the mean energy of the middle 80% of its filled states, over all its element's atoms, and its marks are the means around their 10% and 90% points. Its count includes its share of the bonds, so a formally empty shell has one too.", "What a shell has below the lowest energy that is counted, as in the 2s bands of N, O and F, is left out, so its count can be short.", "Energies are from the valence-band top, and states are counted down to −12 eV, or −17 for Te 5s. A shell may have gaps between its marks, so its centre is a mean and needn't be a level. Weight in a distant band can pull a mark far out, and the centre too.", "The shares of the highest filled and the lowest empty state are means over any states that are degenerate with them. Those within 0.3 eV can differ, since a flatter band nearby can outweigh that state.", "The rest of the states lies in shells that aren't named, such as most elements' outer s, or in no orbital, as between the atoms. Most metals' empty p shells aren't projected on, so their neighbours' counts and shares take in part of that weight.", "The d shells of Tb and Y are wide enough to take in part of the neighbours' states, so their weight in the filled states can be too high.", "These states are calculated without spin–orbit coupling, which would split Te 5p.", "The remaining notes are on the crystal's structure and ground state.", "Tb is calculated as trivalent, with its 4f electrons held in the core, so their moment and levels are left out. Its PAW file is pslibrary's, regenerated with an added f projector that was set by agreement with VASP.", "Tb's filled 4f level can really lie above the anions' bands, and narrow the gap greatly.", "The gap in r²SCAN is usually too narrow, unless a real 4f level lies inside it.", "The ground state's values with spin–orbit coupling are our DFT code's without it, plus the changes that VASP finds in r²SCAN, since our DFT code can't add it with our PAW files that hold 4f electrons in the core."], "values": {"filled_shells": {"Tb 5d": {"electrons_per_atom": 1.4, "centre_eV": -4.02, "lower_mark_eV": -6.7, "upper_mark_eV": -1.6}, "Y 4d": {"electrons_per_atom": 1.4, "centre_eV": -3.92, "lower_mark_eV": -6.5, "upper_mark_eV": -1.6}, "O 2p": {"electrons_per_atom": 4.9, "centre_eV": -4.06, "lower_mark_eV": -5.0, "upper_mark_eV": -2.7}, "Te 5s": {"electrons_per_atom": 1.7, "centre_eV": -10.42, "lower_mark_eV": -10.7, "upper_mark_eV": -9.8}, "Te 5p": {"electrons_per_atom": 4.8, "centre_eV": -1.86, "lower_mark_eV": -3.4, "upper_mark_eV": -0.8}}, "shares_within_0.3_eV_of_the_valence_band_top_percent": {"Te 5p": 83, "Tb 5d": 6, "Y 4d": 6, "O 2p": 4, "the rest": 1}, "shares_within_0.3_eV_of_the_conduction_band_bottom_percent": {"Tb 5d": 43, "Y 4d": 30, "O 2p": 6, "Te 5p": 1, "the rest": 19}, "shares_of_the_highest_filled_state_percent": {"Te 5p": 84, "Tb 5d": 6, "Y 4d": 5, "O 2p": 4, "the rest": 1}, "shares_of_the_lowest_empty_state_percent": {"Tb 5d": 55, "Y 4d": 21, "O 2p": 5, "the rest": 19}}, "structure": {"cell": {"a": 6.779, "b": 4.066, "c": 7.742, "beta": 106.49}, "sites": [["Tb", "2e", 0.1678, 0.25, 0.4213], ["Y", "2e", 0.1623, 0.25, 0.9113], ["O", "2e", 0.9817, 0.25, 0.6231], ["O", "2e", 0.9936, 0.25, 0.1211], ["Te", "2e", 0.5479, 0.25, 0.2598]], "relaxed_in": "r²SCAN", "starting_structure": "a calculated one from the Alexandria database"}, "ground_state": {"method": "r²SCAN", "program": "our DFT code", "energy_above_hull_meV_per_atom": 0, "magnetic_order_without_4f_moments": "none"}, "run_times": {"this_property": ["Our DFT code, r²SCAN single point with density of states (10 atoms, 96 k-points, 1,008-point k-mesh for the density of states): 48 s on 16 vCPUs (Intel Xeon)."]}}